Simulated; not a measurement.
{"formula": "PdBiSb", "space_group": "P2_1/m", "property": "optical response and colour of a metal", "method": {"name": "r²SCAN+rVV10", "program": "dft", "known_error": "In our tests on 21 metals, its reflectance near 633 nm missed the measured one by 4 percentage points in the median, but by 19 to 28 in copper, TiN and AuAl₂, and in an earlier test by 38 in VN."}, "notes": ["The spectrum is that of independent particles, without local fields or spin–orbit coupling. The free electrons' damping isn't calculated, but taken as 0.1 eV. The transitions between bands are smeared by 0.1 eV, and their lifetimes, which would smooth peaks and dips, are left out.", "A reflectance is a flat surface's at normal incidence, and the colour is that of its mirror reflection in daylight. They and ε are means over polarisations. The film is free-standing and has that mean ε, and the sunlight is AM1.5G. The sphere is far smaller than the wavelength, and a value for a range is a mean over photon energy.", "The lowest plasmon is taken as the first energy at which ε₁ rises through zero with an ε₂ under 2, or under 5 if that zero is sharp. The strongest peak of energy loss can lie far higher. Over 8 eV ε₁ often grazes zero, so the plasmon can be many eV wide, and another zero could have counted. Its energy hasn't been tested against measurement."], "caution": "The crystal's structure or ground state is in some doubt; see the notes after the results.", "values": {"unscreened_plasma_energy_of_free_electrons_eV": 5.09, "least_unscreened_plasma_energy_over_polarisations_eV": 4.58, "polarisation_of_plasmon_and_onset": "in the direction in which the crystal conducts best", "lowest_plasmon_eV": 15.53, "interband_onset_eV": null, "reflectance_percent": {"450 nm": 62, "550 nm": 63, "633 nm": 63, "650 nm": 63}, "permittivity_at_633_nm": {"ε1": -7.3, "ε2": 24}, "interband_ε2": {"0.5 eV": 63, "0.75 eV": 43, "1 eV": 41, "1.25 eV": 36, "1.5 eV": 30, "2 eV": 24, "3 eV": 12, "5 eV": 7.1}, "plasmonic_quality_−ε1/ε2_at_633_nm": 0.3, "colour_CIELAB": {"L*": 83, "a*": -1, "b*": 1, "C*": 1}, "sunlight_absorbed_by_an_opaque_piece_percent": 34, "daylight_through_a_10_nm_film_percent": 19, "width_of_hyperbolic_range_eV": 0.0, "absorption_of_a_small_sphere_in_water_um2_per_um3": {"400 to 700 nm": 14, "700 to 1350 nm": 4.2}, "mean_interband_ε2_from_800_to_2500_nm": 41}, "structure": {"cell": {"a": 5.097, "b": 4.327, "c": 7.086, "beta": 106.63}, "sites": [["Pd", "2e", 0.1759, 0.25, 0.299], ["Bi", "2e", 0.7442, 0.25, 0.9423], ["Sb", "2e", 0.7395, 0.25, 0.4573]], "relaxed_in": "r²SCAN+rVV10", "starting_structure": "a calculated one from the Alexandria database"}, "ground_state": {"method": "r²SCAN+rVV10", "program": "dft", "energy_above_hull_meV_per_atom": 47, "magnetic_order": "none"}, "notes_on_the_results": {"notes": ["The free electrons' plasma energy is 5.09 eV (5.4 nearly perpendicular to the bc plane, 5.2 along b and 4.6 at 3° from c). The plasmon is given for light polarised in the direction in which the crystal conducts best. With the transitions between bands, the lowest plasmon lies at 15.53 eV, where that polarisation's ε₁ rises through zero and ε₂, with the free electrons' part, is 0.81.", "For light polarised in the direction in which the crystal conducts best, the ε₂ of the transitions between bands is already over 1 at 0.3 eV, the lowest energy that is looked at, so no onset is given. A clear window, in which it stays under 1 just above the plasmon, is looked for only where the plasmon lies under 5 eV.", "At 633 nm, depending on the polarisation, the reflectance runs from 59 to 66%, a contrast of 7 points.", "The absorption of a small sphere of it in water has no strong, clear peak between 0.5 and 5 eV, but rises to 75 μm² per μm³ by 5 eV. The sphere's plasmon needs ε₁ near −3.5 and a small ε₂.", "The remaining notes are on the crystal's structure and ground state.", "Another structure of this formula, one built by analogy with a form of PtBiSb, in space group P2_13, lies 30 meV per atom below the crystal."]}, "run_times": {"this_property": ["r²SCAN+rVV10 single point with independent-particle optics (6 atoms, 400 k-points, 200-point k-mesh for the optics, 102 bands, k·p interpolation between the k-points): 2.8 min on 4 vCPUs (Intel Xeon)."]}}